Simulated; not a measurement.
{"formula": "CsMnI2Cl", "space_group": "P4/mmm", "property": "magnetic ground state among collinear orders", "method": {"name": "r²SCAN+U+rVV10 (U = 1.7 eV on Mn)", "program": "dft", "known_error": "On oxides and halides with a U in our tests, it told rightly whether a magnet has a net moment or is an antiferromagnet in 158 of 184, missed measured ordered moments by 0.3 μB on average, and gave an order to 10 of 11 that really have none. Its competing phases and elements may have used any of our builds. Put on one zero, their energies agreed within 0.13 meV per atom in nine of ten, but about one magnetic run in fifty ended in another state."}, "notes": ["The moments are spins alone, and a site's is that within a sphere whose radius is about 0.4 of its atom's shortest bond.", "The values with spin–orbit coupling rest on a further run, with no atom moved and the spins started along c. All the others leave it out.", "In our tests on five chlorides and bromides, the gap in r²SCAN with a U was up to 1.5 eV too narrow.", "With spin–orbit coupling a gap in r²SCAN+U+rVV10 is usually too narrow, so it needn't be nearer the real one than the gap without."], "caution": "Some of these results are doubtful; see the notes after them.", "structure": {"cell": {"a": 5.887, "c": 5}, "sites": [["Cs", "1a", 0, 0, 0], ["Mn", "1d", 0.5, 0.5, 0.5], ["I", "2e", 0, 0.5, 0.5], ["Cl", "1c", 0.5, 0.5, 0]], "relaxed_in": "r²SCAN+U+rVV10 (U = 1.7 eV on Mn)", "starting_structure": "a calculated one from the Alexandria database"}, "values": {"magnetic_order": "antiferromagnetic", "kind_of_order_is_decided_in_this_method": true, "net_moment_μB_per_formula_unit": 0.0, "site_moments_μB": {"Mn": [4.43, -4.43]}, "with_spin_orbit": {"sizes_of_spin_moments_μB": {"Mn": 4.43}}, "without_it_on_the_same_k_points": {"sizes_of_spin_moments_μB": {"Mn": 4.43}}, "list_of_orders": [{"order": "the ground state's order (spins opposed in all of the Mn–Mn pairs at 5.01 Å and all at 5.90 Å)", "energy_meV_per_magnetic_atom": -27}, {"order": "spins opposed in none of the Mn–Mn pairs at 5.01 Å and all at 5.90 Å", "energy_meV_per_magnetic_atom": -24}, {"order": "spins opposed in all of the Mn–Mn pairs at 5.01 Å and half at 5.90 Å", "energy_meV_per_magnetic_atom": -20}, {"order": "spins opposed in half of the Mn–Mn pairs at 5.01 Å and half at 5.90 Å", "energy_meV_per_magnetic_atom": -16.7}, {"order": "parallel spins", "energy_meV_per_magnetic_atom": 0}]}, "ground_state": {"method": "r²SCAN+U+rVV10", "program": "dft", "energy_above_hull_meV_per_atom": 48}, "notes_on_the_results": {"notes": ["By their coarse meshes of k-points, the list's energies can be several meV off.", "The crystal's relaxation moved far from the starting structure.", "The crystal's relaxation began in space group I4cm with 10 atoms in the primitive cell, and ended within 0.03 Å of the higher symmetry of space group P4/mmm.", "Spins are opposed in all of the Mn–Mn pairs at 5.00 Å and in all at 5.89 Å. The spins form alternating (111) layers, 3.2 Å apart. The pairs that I or Cl bridges at over 140° are Mn–Cl–Mn at 5.00 Å (180°), all opposed; and Mn–I–Mn at 5.89 Å (180°), all opposed.", "This is the lowest state found from 12 collinear starts. The list's distances and energies, per Mn, are from rougher runs with fewer k-points, on the structure relaxed from parallel spins. With the two compared states relaxed and with the full k-points, this state lies 27 meV per Mn below parallel spins. The list leaves out further states, from −14.4 up."]}}